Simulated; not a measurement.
{"formula": "Sr2NiAsO6", "space_group": "Fm-3m", "property": "relaxed structure and formation energy", "method": {"name": "r²SCAN+U (U = 2.4 eV on Ni)", "program": "dft", "known_error": "On oxides and halides with a U in our tests, it missed measured formation enthalpies by 0.03 eV per atom and volumes by 1% on average. Its competing phases and elements may have used any of our builds. Put on one zero, their energies agreed within 0.13 meV per atom in nine of ten, but about one magnetic run in fifty ended in another state."}, "notes": ["The hull is built from a list of measured and predicted phases of these elements, in the same method. Most of those were relaxed by a learned potential and then loosely by DFT, which in a few left the potential's cell as it was.", "The energies of the metals with a U, and of O₂, F₂ and Cl₂, each have a shift that is fitted to measured formation enthalpies.", "The states at the Fermi level are averaged over about 0.1 eV.", "The formation energy is relative to fcc Sr (ferromagnetic in r²SCAN, unlike the real metal; the moments lower that metal by about 8 meV per Sr atom), Ni's fitted energy, black As (not its usual form) and O₂'s fitted energy.", "Our list of phases has no other structure of this formula, so none was compared.", "r²SCAN+U can choose the wrong magnetic order, or give one to a crystal that really has none."], "caution": "Some of these results are doubtful; see the notes after them.", "values": {"formation_energy_eV_per_atom": -2.123, "energy_above_hull_meV_per_atom": 164, "band_gap_eV": 0.0, "states_at_fermi_level_per_eV_per_atom": 0.71, "unenhanced_sommerfeld_coefficient_mJ_per_K2_per_mol_of_atoms": 1.68, "density_g_per_cm3": 5.81, "volume_Å3_per_atom": 11.57, "magnetic_order": "ferromagnetic", "kind_of_order_is_decided_in_this_method": true, "net_moment_μB_per_formula_unit": 3.0, "dimensions_of_bonding": 3, "is_polar": false, "nearest_neighbours_Å": {"As–O": 1.82, "Ni–O": 2.04, "Sr–O": 2.74}, "neighbours": {"Sr": "12 O at 2.74 Å [SrO₁₂ cuboctahedron]", "Ni": "6 O at 2.04 Å [NiO₆ octahedron]", "As": "6 O at 1.82 Å [AsO₆ octahedron]", "O": "1 As at 1.82 Å, 1 Ni at 2.04 Å (As–O–Ni 180°) and 4 Sr at 2.74 Å"}, "shortest_distances_of_other_pairs_Å": {"Sr–Ni": 3.35, "Sr–Sr": 3.87}, "lowest_mixture_of_other_formulas": [{"formula": "Sr3(AsO4)2", "space_group": "R-3m", "share_of_atoms": 0.65, "formation_energy_eV_per_atom": -2.61, "structure_is_from": "the Materials Project"}, {"formula": "SrNiO3", "space_group": "Pnma", "share_of_atoms": 0.25, "formation_energy_eV_per_atom": -1.87, "structure_is_from": "our own calculations"}, {"formula": "NiO", "space_group": "Fm-3m", "share_of_atoms": 0.1, "formation_energy_eV_per_atom": -1.234, "structure_is_from": "the Materials Project"}], "energy_above_that_mixture_meV_per_atom": 164}, "structure": {"cell": {"a": 7.735}, "sites": [["Sr", "8c", 0.25, 0.25, 0.25], ["Ni", "4a", 0, 0, 0], ["As", "4b", 0.5, 0.5, 0.5], ["O", "24e", 0.2642, 0, 0]], "relaxed_in": "r²SCAN+U (U = 2.4 eV on Ni)", "before_relaxation": {"source": "a guess, made by putting other elements into a known structure and scaling its cell", "space_group": "I4/m", "cell": {"a": 5.488, "c": 7.907}, "sites": [["Sr", "4d", 0, 0.5, 0.25], ["Ni", "2a", 0, 0, 0], ["As", "2b", 0, 0, 0.5], ["O", "4e", 0, 0, 0.2518], ["O", "8h", 0.2083, 0.2953, 0]]}}, "notes_on_the_results": {"notes": ["DFT reaches this structure both by itself and after a learned potential has taken the relaxation's first steps. No distortion of lower symmetry was looked for, except any that an order of spins or orbitals brings, so the crystal may be unstable against one.", "The crystal's relaxation began in space group I4/m with 10 atoms in the primitive cell, and ended within 0.03 Å of the higher symmetry of space group Fm-3m.", "Through its 12 O, Sr shares faces with 6 Sr, 4 Ni and 4 As, and corners with 12 Sr. Through its 6 O, Ni shares faces with 8 Sr, and corners with 6 As. Through its 6 O, As shares faces with 8 Sr, and corners with 6 Ni.", "The Ni ions lie on a symmetry axis and, by a rough count from the net moment, may have their d level partly filled. Uniform strains that split it led to no clearly lower state, but no run started from a Jahn–Teller distortion that alternates from ion to ion. So r²SCAN+U could have missed a gap that needs such a distortion, or an order of the orbitals or charges.", "Occupations of the d shells' natural orbitals, out of 1 for each spin, with U = 2.4 eV on Ni: Ni, majority 1.00 × 3, 0.99 × 2 and minority 0.98 × 3, 0.14 × 2.", "The electrons with a U may settle in several states, and this is the lowest that a search found in this cell.", "The crystal comes out as a metal with its U, which suits insulators: a U favours moments, and an order of charges or orbitals that would open a gap can be missed."]}, "run_times": {"relaxation_and_ground_state": ["The learned potential PET-OMat, first guess at the structure, which DFT may not use (10 atoms): 10 s on 4 vCPUs (AMD EPYC).", "r²SCAN+U single point, 10 runs (10 atoms): from 7 s (75 k-points, spin-polarised) to 27 s (6×6×6 k-mesh, spin-polarised, light settings) on 4 vCPUs (AMD EPYC), summing to 2.3 min.", "r²SCAN+U single point, 4 runs (spin-polarised, light settings): from 8 s (10 atoms, 8×8×8 k-mesh) to 62 s (40 atoms, 128 k-points) on 16 vCPUs (AMD EPYC), summing to 97 s.", "r²SCAN+U search for the lowest filling of the orbitals, 3 runs (10 atoms, 3×3×3 k-mesh, spin-polarised, light settings): 10 to 27 s each on 4 vCPUs (AMD EPYC), summing to 56 s.", "r²SCAN+U relaxation, 7 runs: from 13 s (10 atoms, 5×5×5 k-mesh, spin-polarised, 6 steps) to 66 s (20 atoms, 196 k-points, spin-polarised, 6 steps) on 16 vCPUs (AMD EPYC), summing to 3.1 min.", "r²SCAN+U single point with band energies, 2 runs (10 atoms, 9×9×9 k-mesh, spin-polarised): 13 s (bands at 19 k-points) and 29 s (bands at 242 k-points) on 16 vCPUs (AMD EPYC).", "Together these used 1.7 vCPU-hours."]}}